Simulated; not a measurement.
{"formula": "LaWBO6", "space_group": "P2_1", "property": "band gap under pressure", "method": {"name": "r²SCAN, from cells of slightly less and more volume with the shape and atoms relaxed, at 0 K", "program": "dft", "known_error": "In our tests of r²SCAN on nine mostly stiff crystals without moments, the gap's dE/d ln V was on average 1.0 eV from the measured one and its dE/dP 7 meV per GPa, though a soft crystal's error per GPa can be many times that."}, "notes": ["The slopes leave out spin–orbit coupling, which can change them.", "The remaining notes are on the crystal's structure and ground state.", "In a wide-gap oxide of Ti, V, Nb, Ta, Mo or W, the gap in r²SCAN is typically 0 to 15% below the measured edge of absorption, by our tests."], "values": {"gap_slope_with_pressure_meV_per_GPa": -24.5, "gap_slope_with_log_volume_eV": 2.75, "least_direct_gap_slope_with_log_volume_eV": 2.45, "hydrostatic_bulk_modulus_GPa": 112}, "structure": {"cell": {"a": 6.033, "b": 4.103, "c": 9.465, "beta": 99.82}, "sites": [["La", "2a", 0.1425, 0, 0.1981], ["W", "2a", 0.2878, 0.9366, 0.6449], ["B", "2a", 0.3838, 0.4169, 0.0015], ["O", "2a", 0.0596, 0.0123, 0.7455], ["O", "2a", 0.1756, 0.5175, 0.0043], ["O", "2a", 0.2322, 0.0145, 0.4586], ["O", "2a", 0.2812, 0.5054, 0.6591], ["O", "2a", 0.4273, 0.5183, 0.2691], ["O", "2a", 0.436, 0.0917, 0.0331]], "relaxed_in": "r²SCAN", "starting_structure": "a calculated one from the Materials Project"}, "ground_state": {"method": "r²SCAN", "program": "dft", "energy_above_hull_meV_per_atom": 3, "band_gap_eV": 4.42, "band_gap_with_spin_orbit_eV": 4.35, "magnetic_order": "none"}, "notes_on_the_results": {"notes": ["With 2% less and more volume (steps of 0.02 in ln V), and the shape and atoms relaxed, the pressure changes by +2.37 and −2.12 GPa, which is a bulk modulus of 112 GPa. Each 1% of volume changes a by 0.28%, b by 0.40% and c by 0.29%, and the angles too.", "The r²SCAN gap changes by −57 meV when squeezed and by +53 meV when stretched, so dE/d ln V is 2.75 eV and dE/dP is −24.5 meV per GPa.", "The least direct gap changes by −51 meV when squeezed and by +47 meV when stretched, so its dE/d ln V is 2.45 eV and its dE/dP is −21.9 meV per GPa."]}, "run_times": {"this_property": ["r²SCAN relaxation in a fixed cell, 7 runs (18 atoms, 168 k-points): from 18 s (4 steps) to 42 s (8 steps) on 16 vCPUs (AMD EPYC), summing to 3.4 min.", "r²SCAN single point with band energies, 3 runs (18 atoms): from 8 s (48 k-points, bands at 44 k-points) to 12 s (36 k-points, bands at 45 k-points) on 16 vCPUs (AMD EPYC), summing to 29 s.", "Together these used 63 vCPU-minutes."]}}